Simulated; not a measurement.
{"formula": "NbRuTe2", "space_group": "P2_1/c", "property": "electric field gradients and quadrupole couplings", "method": {"name": "r²SCAN+rVV10", "program": "dft", "known_error": "In our tests on 74 crystals, 83 quadrupole couplings of various elements lay typically 10% from the measured ones, and within 25% four times in five, though small ones can be far off."}, "notes": ["The gradients are for atoms at rest. Vzz is the tensor's principal value of largest size. A coupling is the size of eQVzz/h, for the isotope's tabulated quadrupole moment Q (Stone, IAEA, INDC(NDS)-0833, 2021). A site's number counts its element's sites in the structure's order.", "Spin–orbit coupling is left out, which can move the gradients at and beside Te. In our tests it moved some heavy elements' by next to nothing, and Bi's in Bi₂Se₃ by over half."], "caution": "Some of these results are doubtful; see the notes after them.", "structure": {"cell": {"a": 8.324, "b": 6.33, "c": 8.11, "beta": 116.58}, "sites": [["Ru", "4e", 0.1089, 0.1551, 0.0566], ["Nb", "4e", 0.0267, 0.5331, 0.8249], ["Te", "4e", 0.2358, 0.7473, 0.6611], ["Te", "4e", 0.3227, 0.2488, 0.411]], "relaxed_in": "r²SCAN+rVV10", "starting_structure": "a calculated one from the Alexandria database"}, "values": {"sites": {"Ru": {"Vzz_1e21_V_per_m2": 7.48, "asymmetry": 0.77, "isotope": "101Ru", "quadrupole_coupling_size_MHz": 83.2, "highest_NQR_line_MHz": 22.8}, "Nb": {"Vzz_1e21_V_per_m2": 12.4, "asymmetry": 0.56, "Vzz_axis": "at 90° to its shortest bond (to Ru)", "isotope": "93Nb", "quadrupole_coupling_size_MHz": 96.2, "highest_NQR_line_MHz": 15.6}, "Te1": {"Vzz_1e21_V_per_m2": -10.5, "asymmetry": 1.0}, "Te2": {"Vzz_1e21_V_per_m2": -13.6, "asymmetry": 0.43}}}, "ground_state": {"method": "r²SCAN+rVV10", "program": "dft", "energy_above_hull_meV_per_atom": 94, "magnetic_order": "none"}, "notes_on_the_results": {"notes": ["By Löwdin's projections, Nb's d orbitals hold 4.29 electrons, and dxy + dx²−y² − (dxz + dyz)/2 − dz² is +0.21, with z along the axis of Vzz. These counts move charge from anions to cations, so they compare only between sites with like neighbours, and to about 0.03 electron. A positive imbalance makes Vzz more positive, but uneven p orbitals, which aren't counted, often outweigh it.", "At Ru, Te1 and Te2, a coarser mesh of k-points may change the gradient by up to a quarter, or by 0.04 × 10²¹ V/m² where it is small.", "Where the asymmetry is near 1, Vzz's sign and axis say little."]}, "run_times": {"this_property": ["r²SCAN+rVV10 single point with electric field gradients, 2 runs (16 atoms): 13 s (240 k-points) and 32 s (480 k-points) on 16 vCPUs (AMD EPYC).", "r²SCAN+rVV10 single point (16 atoms, 240 k-points): 19 s on 16 vCPUs (AMD EPYC).", "Together these used 17 vCPU-minutes."]}}